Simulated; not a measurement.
{"formula": "ThOBr", "space_group": "R-3m", "property": "band gap", "method": {"name": "HSE06, without phonons or spin–orbit coupling, but for the values that name the coupling", "program": "dft", "known_error": "In our tests on 150 semiconductors to which it gave 1 to 4 eV, HSE06 missed the measured gap by 0.3 eV on average, and was up to about 1 eV too narrow in ionic ones."}, "notes": ["HSE06's band edges were sought on its k-mesh, at points where the ground state's bands lie at or near their edges, and where its own levels pointed to a narrower gap. So a place that symmetry doesn't fix is usually taken from those bands, and is only rough.", "The change that spin–orbit coupling makes to the gap is from HSE06 made self-consistent with it.", "Coordinates of k are in the reciprocal axes of the conventional cell."], "caution": "The crystal's structure or ground state is in some doubt; see the notes after the results.", "values": {"band_gap_eV": 1.41, "gap_type": "indirect", "valence_top_at": "near k = (0.28, 0, 0.54)", "conduction_bottom_at": "zone-boundary point k = (0, 0, 1.5)", "least_direct_gap_eV": 1.44, "least_direct_gap_at": "near k = (0.28, 0, 0.54)", "band_gap_with_spin_orbit_eV": 1.41, "least_direct_gap_with_spin_orbit_eV": 1.45}, "structure": {"cell": {"a": 4.048, "c": 29.998}, "sites": [["Th", "6c", 0, 0, 0.213], ["O", "6c", 0, 0, 0.1346], ["Br", "6c", 0, 0, 0.3852]], "relaxed_in": "r²SCAN+rVV10", "starting_structure": "a calculated one from the Alexandria database"}, "ground_state": {"method": "r²SCAN+rVV10", "program": "dft", "energy_above_hull_meV_per_atom": 6, "band_gap_eV": 1.0, "band_gap_with_spin_orbit_eV": 1.0, "magnetic_order": "none"}, "notes_on_the_results": {"notes": ["The remaining notes are on the crystal's structure and ground state.", "Learned potentials relaxed some other structures of this formula and put them higher, and DFT didn't calculate them, so one may still be lower."]}, "run_times": {"this_property": ["HSE06 single point with band energies, 2 runs (6 atoms): 5 s (32 k-points, bands at 1 k-point) and 15 s (121 k-points, bands at 5 k-points) on 16 vCPUs (AMD EPYC).", "HSE06+SOC single point with band energies (6 atoms, 32 k-points, bands at 1 k-point): 24 s on 16 vCPUs (AMD EPYC).", "Together these used 12 vCPU-minutes."]}}